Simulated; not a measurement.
{"formula": "BaBiF7", "space_group": "Pa-3", "property": "spin–orbit splittings at the band edges", "method": {"name": "r²SCAN with spin–orbit coupling", "program": "dft", "known_error": "In our tests on 11 semiconductors with no atom heavier than tellurium, r²SCAN's split-off energies were typically 5% under the measured ones (in Carrier and Wei, arXiv:cond-mat/0403409), while its gaps are usually too narrow, and its spin splittings have had only one test against measurement (Sakano et al., arXiv:1205.3005)."}, "notes": ["The bands, and so the gap, were made self-consistent with spin–orbit coupling, with no atom moved.", "The crystal has an inversion, which with time reversal keeps every level twofold, so no band's spins are split.", "Coordinates of k are in the reciprocal axes of the conventional cell.", "The remaining notes are on the crystal's structure and ground state.", "The gap of a halide in r²SCAN is typically 25 to 35% too narrow, by our tests."], "values": {"r²SCAN_gap_without_the_coupling_eV": 2.84, "r²SCAN_gap_with_the_coupling_eV": 2.88, "valence_top_at": "near k = (0.17, 0, 0)", "conduction_bottom_at": "Γ", "valence_spin_splitting_meV": 0, "valence_spin_splitting_coefficient_α_eV_Å": 0, "conduction_spin_splitting_meV": 0, "conduction_spin_splitting_coefficient_α_eV_Å": 0}, "structure": {"cell": {"a": 10.051}, "sites": [["Ba", "4a", 0, 0, 0], ["Ba", "4b", 0.5, 0.5, 0.5], ["Bi", "8c", 0.2225, 0.2225, 0.2225], ["F", "8c", 0.3396, 0.3396, 0.3396], ["F", "24d", 0.0466, 0.1158, 0.2552], ["F", "24d", 0.097, 0.1268, 0.7729]], "relaxed_in": "r²SCAN", "starting_structure": "a guess, made by putting other elements into another crystal's structure, and relaxing or resizing it with learned potentials"}, "ground_state": {"method": "r²SCAN", "program": "dft", "energy_above_hull_meV_per_atom": 0, "magnetic_order": "none"}, "notes_on_the_results": {"notes": ["Without the coupling, neither edge is a threefold level that lies clear of the other bands, so no split-off energy is given."]}, "run_times": {"this_property": ["r²SCAN+SOC single point with band energies (72 atoms, 3×3×3 k-mesh, with a search for the band edges over many further k-points): 77 s on 16 vCPUs (AMD EPYC)."]}}